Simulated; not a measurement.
{"formula": "C12H8MoN2O4Zn", "space_group": "P2_1/m", "property": "Bader charges", "method": {"name": "r²SCAN+rVV10, with Bader's analysis of the density", "program": "our DFT code", "known_error": "In our tests on over 100 crystals, our DFT code's and VASP's mean charges of an element differed by 0.01 e in the median, and by about 0.3 e at most, in perchlorates, where our DFT code's match a calculation with all the electrons."}, "notes": ["Sites are numbered by element in the order of the structure's list, and are given only where an element's atoms differ by 0.05 e or more.", "A Bader charge is not an oxidation state: in a salt it's usually smaller, and in an alloy it also counts how the atoms share the space.", "Our own script averages the atoms' charges, and gives any maximum of the density on a bond between two like atoms of a non-metal or metalloid to those atoms.", "The remaining notes are on the crystal's structure and ground state.", "The gap in r²SCAN+rVV10 is typically 20 to 30% too narrow, by our tests."], "values": {"mean_charges_e": {"N": -1.35, "H": 0.1, "Zn": 1.39, "Mo": 2.7, "C": 0.17, "O": -1.07}, "charges_of_unlike_sites_e": {"C1": 0.56, "C2": -0.02, "C3": 0.59, "C4": 0.01, "C5": -0.01, "C6": -0.03, "C7": 0.01, "C8": 0.0, "C9": -0.02, "C10": -0.03, "C11": 0.51, "C12": 0.53, "O1": -0.97, "O2": -1.08, "O3": -1.11}, "mean_basin_volumes_Å3": {"N": 12.9, "H": 6.2, "Zn": 10.1, "Mo": 11.1, "C": 9.8, "O": 17.5}}, "structure": {"cell": {"a": 8.681, "b": 6.336, "c": 10.572, "beta": 100.53}, "sites": [["N", "2e", 0.0669, 0.25, 0.3811], ["N", "2e", 0.1422, 0.25, 0.1461], ["H", "2e", 0.1325, 0.25, 0.5777], ["H", "2e", 0.1169, 0.25, 0.8273], ["H", "2e", 0.3079, 0.25, 0.0292], ["H", "2e", 0.5497, 0.25, 0.1894], ["H", "2e", 0.6183, 0.25, 0.9729], ["H", "2e", 0.6356, 0.25, 0.4299], ["H", "2e", 0.8272, 0.25, 0.8361], ["H", "2e", 0.8562, 0.25, 0.6173], ["Zn", "2e", 0.2896, 0.25, 0.3306], ["Mo", "2e", 0.4952, 0.25, 0.6768], ["C", "2e", 0.0331, 0.25, 0.4985], ["C", "2e", 0.0733, 0.25, 0.917], ["C", "2e", 0.1835, 0.25, 0.0318], ["C", "2e", 0.671, 0.25, 0.1774], ["C", "2e", 0.7093, 0.25, 0.0584], ["C", "2e", 0.7565, 0.25, 0.4161], ["C", "2e", 0.7893, 0.25, 0.2906], ["C", "2e", 0.8692, 0.25, 0.0431], ["C", "2e", 0.8787, 0.25, 0.5197], ["C", "2e", 0.9163, 0.25, 0.9226], ["C", "2e", 0.9485, 0.25, 0.2784], ["C", "2e", 0.9888, 0.25, 0.1529], ["O", "2e", 0.3568, 0.25, 0.775], ["O", "2e", 0.3972, 0.25, 0.5148], ["O", "4f", 0.3847, 0.5201, 0.2908]], "relaxed_in": "r²SCAN+rVV10", "starting_structure": "a measured one from the Crystallography Open Database"}, "ground_state": {"method": "r²SCAN+rVV10", "program": "our DFT code", "energy_above_hull_meV_per_atom": 165, "magnetic_order": "none"}, "run_times": {"this_property": ["Our DFT code, r²SCAN+rVV10 single point with Bader charges (56 atoms, 72 k-points): 35 s on 16 vCPUs (AMD EPYC)."]}}